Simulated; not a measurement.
{"material": "amorphous Sc₀.₇Si₀.₃O₁.₆₅ on Ge", "family": "amorphous insulators on silicon, germanium and other cubic channels", "design": {"channel": "Ge", "host": "Sc", "guest": "Si", "share": 0.3, "nitrogen": 0}, "what": "one periodic stack of amorphous Sc₀.₇Si₀.₃O₁.₆₅ and Ge(001), with two interfaces", "formula": "Sc36Ge88O100Si15", "method": "A stack is periodic, with two abrupt interfaces on Ge(001), and has no native oxide, interlayer, hydrogen or fixed charge. The insulator has just enough extra anions to take the electrons of the faces' cut bonds. The insulator was melted and quenched between the faces by the learned potential PET-MAD, with every mass set to 25 u, under restraints that keep the channel whole, its back bonds free of anions, the anions apart and the film unpolarised. Then r²SCAN relaxed it for up to about eight steps at one k-point, with the channel's inner planes held, and lined up the two sides by the potentials at their atoms. The insulator's edges are medians over 6 cells of the glass alone, which PET-MAD quenched and r²SCAN relaxed. They are from PBE0 with 1/ε∞ of exact exchange, in one snapshot of PET-MAD's zero-point and 300 K vibrations. The channel's edges are HSE06's at r²SCAN's lattice, with the valence edge raised as spin–orbit coupling raises r²SCAN's. The code is our DFT code, but for the channel's lattice and spin–orbit shift and the glass's ε∞, which are VASP's.", "check_against_measurements": {"summary": "This method failed its check, against internal photoemission from one group on 12 channels and photoemission from seven groups on silicon. Between channels, a change in the insulator's conduction edge over the channel's valence edge was 0.68 eV off (root mean square), where 0.5 was allowed and predicting no change gives 0.70. A change of insulator was 0.69 eV off for electrons, against 0.64, and 0.87 for holes, against 0.92. Without silica, both were about twice as far off as predicting no change. Against internal photoemission, the conduction edges of insulators other than silica lay 0.5 eV too low on silicon, on average, and 0.5 eV too high on germanium. Barriers for holes were 0.7 eV too high on average, and Al₂O₃'s and HfO₂'s on silicon 0.9 to 2.3 eV too high. Nine of the alloy channels weren't compared, SiGe among them. The channel's gap, which the barrier for electrons subtracts, is unchecked, as are the density, the permittivity and the bonds.", "properties": {}}, "caveats": ["The potential feels no long-range field, and it sets where the ions near the interface end up, and so the interface's dipole. Melting eight pairs again in r²SCAN moved their mean barriers by up to 0.7 eV, and the standard errors leave that out.", "A stack has a gap if r²SCAN gives it over 0.3 eV at its one k-point. The others are averaged in, and the mean is unsound if they are the majority.", "By our own rule, a cell is partly crystallised if its cations' strongest Bragg peak is over half a perfect crystal's. Glassy ones have 0.15 to 0.4 of it, and some lie between.", "The hybrid's gaps of these glasses can miss those of real films by about 2 eV either way. Silica's is 9.9 eV against a measured 8.9 (Afanas'ev and Stesmans, 2000)."], "this_stack": {"electron_barrier_ev": 2.685, "hole_barrier_ev": 3.537, "r2scan_gap_at_one_k_point_ev": 0.694}, "mean_of_all_stacks": {"electron_barrier_ev": 3.12, "hole_barrier_ev": 3.101, "percent_with_a_gap": 80.0}, "partly_crystallised": false, "strongest_bragg_peak_of_the_cations": 0.228, "mean_atom_of_the_channel_faces": {"bonds_to_insulator_anions": 2.125, "bonds_to_insulator_cations": 0.0, "bonds_along_the_face": 0.0, "share_with_under_four_bonds": 0.0}, "largest_force_left_ev_angstrom": 0.111, "quench_ps": 14.1, "structure_from_learned_potential": {"lattice_angstrom": [[11.361, 0.0, 0.0], [0.0, 11.361, 0.0], [0.0, 0.0, 32.809]], "sites_fractional": [["Ge", 0.9759, 0.9687, 0.4332], ["Ge", 0.27, 0.2684, 0.4398], ["Ge", 0.9968, 0.4974, 0.4344], ["Ge", 0.2713, 0.7549, 0.4292], ["Ge", 0.4713, 0.9657, 0.4296], ["Ge", 0.7721, 0.2712, 0.4414], ["Ge", 0.4793, 0.4805, 0.4298], ["Ge", 0.7565, 0.7682, 0.4337], ["Ge", 0.132, 0.3743, 0.3933], ["Ge", 0.3638, 0.1212, 0.3925], ["Ge", 0.1252, 0.8713, 0.39], ["Ge", 0.3804, 0.6225, 0.3855], ["Ge", 0.6282, 0.3677, 0.3929], ["Ge", 0.8734, 0.1242, 0.3946], ["Ge", 0.623, 0.8727, 0.3878], ["Ge", 0.8736, 0.628, 0.3916], ["Ge", 0.0008, 0.25, 0.3497], ["Ge", 0.2451, 0.9999, 0.3469], ["Ge", 0.9999, 0.748, 0.347], ["Ge", 0.2478, 0.4988, 0.3465], ["Ge", 0.4987, 0.2441, 0.3492], ["Ge", 0.7492, 0.0046, 0.3478], ["Ge", 0.503, 0.7489, 0.3445], ["Ge", 0.7491, 0.4985, 0.3486], ["Ge", 0.125, 0.125, 0.303], ["Ge", 0.375, 0.375, 0.303], ["Ge", 0.125, 0.625, 0.303], ["Ge", 0.375, 0.875, 0.303], ["Ge", 0.625, 0.125, 0.303], ["Ge", 0.875, 0.375, 0.303], ["Ge", 0.625, 0.625, 0.303], ["Ge", 0.875, 0.875, 0.303], ["Ge", 0.0, 0.0, 0.2597], ["Ge", 0.25, 0.25, 0.2597], ["Ge", 0.0, 0.5, 0.2597], ["Ge", 0.25, 0.75, 0.2597], ["Ge", 0.5, 0.0, 0.2597], ["Ge", 0.75, 0.25, 0.2597], ["Ge", 0.5, 0.5, 0.2597], ["Ge", 0.75, 0.75, 0.2597], ["Ge", 0.125, 0.375, 0.2164], ["Ge", 0.375, 0.125, 0.2164], ["Ge", 0.125, 0.875, 0.2164], ["Ge", 0.375, 0.625, 0.2164], ["Ge", 0.625, 0.375, 0.2164], ["Ge", 0.875, 0.125, 0.2164], ["Ge", 0.625, 0.875, 0.2164], ["Ge", 0.875, 0.625, 0.2164], ["Ge", 0.0, 0.25, 0.1731], ["Ge", 0.25, 0.0, 0.1731], ["Ge", 0.0, 0.75, 0.1731], ["Ge", 0.25, 0.5, 0.1731], ["Ge", 0.5, 0.25, 0.1731], ["Ge", 0.75, 0.0, 0.1731], ["Ge", 0.5, 0.75, 0.1731], ["Ge", 0.75, 0.5, 0.1731], ["Ge", 0.125, 0.125, 0.1299], ["Ge", 0.375, 0.375, 0.1299], ["Ge", 0.125, 0.625, 0.1299], ["Ge", 0.375, 0.875, 0.1299], ["Ge", 0.625, 0.125, 0.1299], ["Ge", 0.875, 0.375, 0.1299], ["Ge", 0.625, 0.625, 0.1299], ["Ge", 0.875, 0.875, 0.1299], ["Ge", 0.003, 0.0013, 0.0854], ["Ge", 0.2519, 0.2527, 0.0816], ["Ge", 0.0044, 0.5013, 0.0849], ["Ge", 0.2517, 0.7469, 0.0869], ["Ge", 0.503, 0.0028, 0.0843], ["Ge", 0.7536, 0.2445, 0.0856], ["Ge", 0.4971, 0.504, 0.086], ["Ge", 0.7399, 0.7573, 0.0869], ["Ge", 0.1402, 0.3927, 0.0361], ["Ge", 0.3858, 0.1319, 0.0365], ["Ge", 0.1312, 0.8759, 0.044], ["Ge", 0.3645, 0.6201, 0.041], ["Ge", 0.633, 0.3791, 0.0466], ["Ge", 0.8871, 0.1292, 0.0396], ["Ge", 0.644, 0.8984, 0.0397], ["Ge", 0.869, 0.6304, 0.0476], ["Ge", 0.9856, 0.2891, 0.9967], ["Ge", 0.2718, 0.9795, 0.9985], ["Ge", 0.995, 0.7504, 0.0059], ["Ge", 0.2808, 0.4774, 0.9769], ["Ge", 0.5148, 0.2796, 0.995], ["Ge", 0.8239, 0.9945, 0.9832], ["Ge", 0.4861, 0.777, 0.0086], ["Ge", 0.7694, 0.4894, 0.003], ["O", 0.8275, 0.3653, 0.6477], ["O", 0.3588, 0.2935, 0.7891], ["O", 0.3028, 0.6885, 0.8639], ["O", 0.5291, 0.6694, 0.5406], ["Sc", 0.6595, 0.3239, 0.6608], ["Sc", 0.3575, 0.8487, 0.7393], ["Sc", 0.7079, 0.2431, 0.5565], ["O", 0.601, 0.3207, 0.5976], ["O", 0.3824, 0.3735, 0.4496], ["O", 0.0145, 0.4768, 0.9011], ["Si", 0.4547, 0.3181, 0.6057], ["Sc", 0.9974, 0.1348, 0.8992], ["O", 0.5559, 0.7208, 0.6401], ["Sc", 0.7373, 0.2301, 0.8274], ["O", 0.7804, 0.9323, 0.6393], ["O", 0.9796, 0.7518, 0.5365], ["O", 0.3377, 0.5828, 0.9391], ["O", 0.414, 0.4531, 0.6034], ["Si", 0.6133, 0.6209, 0.5035], ["O", 0.8795, 0.0876, 0.9417], ["O", 0.1608, 0.8985, 0.8107], ["O", 0.0923, 0.9872, 0.8846], ["Sc", 0.3611, 0.1177, 0.7667], ["O", 0.4819, 0.7398, 0.7197], ["Si", 0.9005, 0.8, 0.5753], ["O", 0.2251, 0.2297, 0.488], ["O", 0.8723, 0.3873, 0.9825], ["Sc", 0.1167, 0.6593, 0.515], ["O", 0.8131, 0.9703, 0.7242], ["O", 0.2046, 0.8216, 0.5235], ["O", 0.4508, 0.4996, 0.8192], ["O", 0.7642, 0.7653, 0.5753], ["O", 0.0094, 0.251, 0.6133], ["O", 0.7294, 0.3742, 0.8836], ["O", 0.345, 0.9445, 0.6711], ["Sc", 0.6742, 0.1072, 0.728], ["O", 0.5191, 0.5512, 0.4748], ["O", 0.0037, 0.529, 0.488], ["O", 0.4641, 0.258, 0.6522], ["O", 0.9891, 0.0236, 0.7827], ["O", 0.8787, 0.6591, 0.9127], ["O", 0.0372, 0.2694, 0.9438], ["Sc", 0.1789, 0.3169, 0.8157], ["Si", 0.1002, 0.7085, 0.7188], ["Sc", 0.8793, 0.5348, 0.6785], ["O", 0.8551, 0.8487, 0.7956], ["O", 0.2034, 0.6561, 0.4618], ["Sc", 0.5954, 0.8008, 0.5836], ["O", 0.4308, 0.4118, 0.9803], ["Si", 0.5224, 0.0358, 0.5171], ["Sc", 0.9837, 0.0815, 0.6035], ["O", 0.7192, 0.5338, 0.5158], ["O", 0.592, 0.3136, 0.7986], ["Sc", 0.3567, 0.6006, 0.5827], ["O", 0.3767, 0.0284, 0.5234], ["O", 0.7549, 0.0775, 0.7875], ["O", 0.8599, 0.3636, 0.5658], ["Sc", 0.8546, 0.4377, 0.51], ["Sc", 0.6864, 0.4275, 0.7485], ["Sc", 0.9929, 0.875, 0.8437], ["O", 0.3809, 0.8516, 0.4561], ["Sc", 0.3667, 0.754, 0.923], ["Si", 0.4708, 0.3847, 0.7898], ["O", 0.0279, 0.8342, 0.7145], ["O", 0.7787, 0.1239, 0.5957], ["O", 0.5545, 0.9049, 0.533], ["O", 0.7048, 0.9545, 0.9504], ["Sc", 0.3763, 0.8447, 0.5284], ["O", 0.052, 0.3753, 0.782], ["O", 0.6982, 0.5343, 0.958], ["Si", 0.1343, 0.0153, 0.7837], ["Sc", 0.2635, 0.1574, 0.541], ["O", 0.8577, 0.9056, 0.8832], ["O", 0.1938, 0.1361, 0.8004], ["O", 0.21, 0.0252, 0.9507], ["O", 0.6315, 0.8294, 0.8881], ["O", 0.8065, 0.6972, 0.6841], ["Sc", 0.8951, 0.8529, 0.6722], ["O", 0.523, 0.7559, 0.8213], ["O", 0.0293, 0.9917, 0.6532], ["O", 0.5128, 0.6328, 0.8891], ["O", 0.8973, 0.8488, 0.9751], ["O", 0.8189, 0.3443, 0.7915], ["O", 0.0427, 0.0148, 0.4774], ["O", 0.3726, 0.8668, 0.9802], ["Si", 0.8524, 0.9776, 0.7716], ["Sc", 0.8054, 0.6721, 0.7932], ["Sc", 0.0673, 0.932, 0.5288], ["O", 0.8661, 0.8674, 0.4517], ["Si", 0.5982, 0.717, 0.861], ["O", 0.8614, 0.1467, 0.863], ["O", 0.1873, 0.5878, 0.5642], ["Sc", 0.1011, 0.6246, 0.6204], ["O", 0.905, 0.5367, 0.8187], ["Si", 0.7004, 0.0393, 0.6255], ["O", 0.0625, 0.6439, 0.9753], ["O", 0.5483, 0.043, 0.4678], ["Si", 0.9257, 0.3633, 0.6107], ["O", 0.6245, 0.179, 0.8773], ["O", 0.9843, 0.492, 0.6214], ["O", 0.6904, 0.2752, 0.7199], ["O", 0.9725, 0.7581, 0.6174], ["O", 0.7618, 0.2775, 0.4956], ["Sc", 0.363, 0.5155, 0.8729], ["O", 0.3973, 0.9624, 0.7879], ["O", 0.0919, 0.6543, 0.7636], ["O", 0.6684, 0.6231, 0.7611], ["O", 0.5688, 0.9875, 0.6151], ["O", 0.6606, 0.1223, 0.6649], ["Sc", 0.3534, 0.8427, 0.831], ["O", 0.5229, 0.7143, 0.9607], ["Sc", 0.1759, 0.6442, 0.8169], ["O", 0.178, 0.7997, 0.9276], ["O", 0.3694, 0.235, 0.5793], ["O", 0.4992, 0.4593, 0.7481], ["O", 0.8753, 0.4988, 0.741], ["Sc", 0.472, 0.0814, 0.6607], ["O", 0.3279, 0.9168, 0.8885], ["Si", 0.6109, 0.3058, 0.9021], ["O", 0.051, 0.6183, 0.6841], ["O", 0.2747, 0.6495, 0.6347], ["O", 0.9274, 0.9414, 0.5687], ["Sc", 0.3883, 0.7735, 0.6499], ["O", 0.2256, 0.4019, 0.9286], ["O", 0.2192, 0.4784, 0.8379], ["Sc", 0.1599, 0.9379, 0.6853], ["O", 0.6723, 0.7282, 0.4765], ["O", 0.0514, 0.7184, 0.8543], ["Sc", 0.837, 0.5177, 0.8793], ["Sc", 0.747, 0.046, 0.8976], ["O", 0.8796, 0.3903, 0.4457], ["O", 0.3238, 0.7257, 0.7829], ["O", 0.1051, 0.2731, 0.8723], ["Sc", 0.0547, 0.6567, 0.9151], ["O", 0.678, 0.4923, 0.6875], ["O", 0.4917, 0.091, 0.7236], ["Si", 0.0979, 0.3645, 0.9108], ["Si", 0.2003, 0.9335, 0.9117], ["Sc", 0.5325, 0.5405, 0.9433], ["O", 0.5004, 0.3975, 0.8983], ["O", 0.7191, 0.6453, 0.8479], ["Sc", 0.4868, 0.6346, 0.7742], ["O", 0.1266, 0.0671, 0.5639], ["O", 0.2287, 0.7689, 0.7044], ["O", 0.3954, 0.7917, 0.5869], ["O", 0.2084, 0.0101, 0.7397], ["Si", 0.9258, 0.4356, 0.7827], ["Sc", 0.6349, 0.6643, 0.6908], ["O", 0.5834, 0.1449, 0.5374], ["O", 0.6092, 0.2635, 0.9509], ["Sc", 0.7779, 0.7999, 0.9223]]}, "structure_after_r2scan": {"lattice_angstrom": [[11.361, 0.0, 0.0], [0.0, 11.361, 0.0], [0.0, 0.0, 32.809]], "sites_fractional": [["Ge", 0.9743, 0.9666, 0.4331], ["Ge", 0.2707, 0.266, 0.4389], ["Ge", 0.992, 0.4947, 0.4334], ["Ge", 0.2658, 0.7535, 0.428], ["Ge", 0.4684, 0.9616, 0.4293], ["Ge", 0.7679, 0.2707, 0.4398], ["Ge", 0.4754, 0.481, 0.4284], ["Ge", 0.7547, 0.7673, 0.4329], ["Ge", 0.1303, 0.3728, 0.3939], ["Ge", 0.3637, 0.1185, 0.3925], ["Ge", 0.1224, 0.8722, 0.3895], ["Ge", 0.3766, 0.6227, 0.3849], ["Ge", 0.6253, 0.3687, 0.3925], ["Ge", 0.8723, 0.1226, 0.3951], ["Ge", 0.621, 0.8713, 0.3877], ["Ge", 0.8725, 0.6275, 0.3914], ["Ge", 0.9994, 0.2491, 0.3493], ["Ge", 0.2445, 0.9992, 0.3461], ["Ge", 0.9988, 0.7472, 0.3463], ["Ge", 0.2456, 0.4971, 0.3459], ["Ge", 0.4978, 0.2433, 0.3485], ["Ge", 0.7481, 0.0034, 0.3474], ["Ge", 0.5017, 0.7475, 0.3439], ["Ge", 0.7486, 0.4977, 0.3479], ["Ge", 0.125, 0.125, 0.303], ["Ge", 0.375, 0.375, 0.303], ["Ge", 0.125, 0.625, 0.303], ["Ge", 0.375, 0.875, 0.303], ["Ge", 0.625, 0.125, 0.303], ["Ge", 0.875, 0.375, 0.303], ["Ge", 0.625, 0.625, 0.303], ["Ge", 0.875, 0.875, 0.303], ["Ge", 0.0, 0.0, 0.2597], ["Ge", 0.25, 0.25, 0.2597], ["Ge", 0.0, 0.5, 0.2597], ["Ge", 0.25, 0.75, 0.2597], ["Ge", 0.5, 0.0, 0.2597], ["Ge", 0.75, 0.25, 0.2597], ["Ge", 0.5, 0.5, 0.2597], ["Ge", 0.75, 0.75, 0.2597], ["Ge", 0.125, 0.375, 0.2164], ["Ge", 0.375, 0.125, 0.2164], ["Ge", 0.125, 0.875, 0.2164], ["Ge", 0.375, 0.625, 0.2164], ["Ge", 0.625, 0.375, 0.2164], ["Ge", 0.875, 0.125, 0.2164], ["Ge", 0.625, 0.875, 0.2164], ["Ge", 0.875, 0.625, 0.2164], ["Ge", 0.0, 0.25, 0.1731], ["Ge", 0.25, 0.0, 0.1731], ["Ge", 0.0, 0.75, 0.1731], ["Ge", 0.25, 0.5, 0.1731], ["Ge", 0.5, 0.25, 0.1731], ["Ge", 0.75, 0.0, 0.1731], ["Ge", 0.5, 0.75, 0.1731], ["Ge", 0.75, 0.5, 0.1731], ["Ge", 0.125, 0.125, 0.1299], ["Ge", 0.375, 0.375, 0.1299], ["Ge", 0.125, 0.625, 0.1299], ["Ge", 0.375, 0.875, 0.1299], ["Ge", 0.625, 0.125, 0.1299], ["Ge", 0.875, 0.375, 0.1299], ["Ge", 0.625, 0.625, 0.1299], ["Ge", 0.875, 0.875, 0.1299], ["Ge", 0.0024, 0.0021, 0.086], ["Ge", 0.2515, 0.253, 0.0823], ["Ge", 0.0047, 0.5007, 0.0853], ["Ge", 0.2502, 0.7475, 0.0866], ["Ge", 0.504, 0.0032, 0.0843], ["Ge", 0.7531, 0.2446, 0.0863], ["Ge", 0.4954, 0.5046, 0.0864], ["Ge", 0.7403, 0.7569, 0.0874], ["Ge", 0.1379, 0.3903, 0.0364], ["Ge", 0.3853, 0.1335, 0.0365], ["Ge", 0.1294, 0.8773, 0.0439], ["Ge", 0.3677, 0.6246, 0.0404], ["Ge", 0.6321, 0.3805, 0.0474], ["Ge", 0.8843, 0.1278, 0.0397], ["Ge", 0.6458, 0.8981, 0.0399], ["Ge", 0.8699, 0.6309, 0.048], ["Ge", 0.9805, 0.29, 0.999], ["Ge", 0.2708, 0.9812, 0.9993], ["Ge", 0.9941, 0.7517, 0.0063], ["Ge", 0.2797, 0.487, 0.9803], ["Ge", 0.5127, 0.285, 0.996], ["Ge", 0.8169, 0.9921, 0.9852], ["Ge", 0.4873, 0.7805, 0.0087], ["Ge", 0.7673, 0.491, 0.0041], ["O", 0.8249, 0.3619, 0.6472], ["O", 0.3581, 0.2947, 0.7901], ["O", 0.304, 0.6912, 0.8639], ["O", 0.5228, 0.6712, 0.5391], ["Sc", 0.6573, 0.3222, 0.6611], ["Sc", 0.3591, 0.85, 0.7391], ["Sc", 0.7039, 0.2396, 0.5555], ["O", 0.598, 0.3152, 0.598], ["O", 0.3816, 0.3723, 0.4488], ["O", 0.0109, 0.4756, 0.9019], ["Si", 0.4523, 0.3121, 0.6063], ["Sc", 0.9955, 0.1344, 0.9017], ["O", 0.5538, 0.7173, 0.6404], ["Sc", 0.7375, 0.229, 0.8282], ["O", 0.7802, 0.9307, 0.6396], ["O", 0.9802, 0.7442, 0.5376], ["O", 0.3377, 0.5855, 0.9392], ["O", 0.41, 0.4462, 0.6022], ["Si", 0.6065, 0.6215, 0.5017], ["O", 0.8756, 0.0852, 0.9434], ["O", 0.1595, 0.8999, 0.8115], ["O", 0.0904, 0.9874, 0.8854], ["Sc", 0.36, 0.119, 0.7669], ["O", 0.4839, 0.7401, 0.7206], ["Si", 0.8991, 0.795, 0.5754], ["O", 0.2287, 0.2256, 0.4877], ["O", 0.8686, 0.388, 0.9838], ["Sc", 0.115, 0.6517, 0.5142], ["O", 0.8127, 0.9682, 0.7244], ["O", 0.2063, 0.8114, 0.5234], ["O", 0.451, 0.5005, 0.8194], ["O", 0.7625, 0.7613, 0.5753], ["O", 0.0049, 0.2487, 0.6114], ["O", 0.7279, 0.3766, 0.8847], ["O", 0.3454, 0.9417, 0.6721], ["Sc", 0.6731, 0.1055, 0.7281], ["O", 0.5094, 0.5556, 0.4735], ["O", 0.9984, 0.5249, 0.4872], ["O", 0.4631, 0.2574, 0.6535], ["O", 0.9891, 0.0259, 0.7813], ["O", 0.8783, 0.6599, 0.9125], ["O", 0.0314, 0.2691, 0.9459], ["Sc", 0.1785, 0.3167, 0.8182], ["Si", 0.1019, 0.7056, 0.7184], ["Sc", 0.8785, 0.5314, 0.6784], ["O", 0.8558, 0.8496, 0.7961], ["O", 0.1943, 0.6539, 0.4597], ["Sc", 0.5933, 0.798, 0.584], ["O", 0.4279, 0.415, 0.981], ["Si", 0.5185, 0.0321, 0.5173], ["Sc", 0.984, 0.0772, 0.6024], ["O", 0.7099, 0.5315, 0.5143], ["O", 0.5916, 0.3134, 0.7989], ["Sc", 0.353, 0.5962, 0.5826], ["O", 0.3732, 0.0213, 0.5237], ["O", 0.7558, 0.0775, 0.7877], ["O", 0.8532, 0.3632, 0.5652], ["Sc", 0.847, 0.4362, 0.5085], ["Sc", 0.6864, 0.4246, 0.7491], ["Sc", 0.9915, 0.8748, 0.845], ["O", 0.3769, 0.8477, 0.4555], ["Sc", 0.366, 0.7563, 0.9237], ["Si", 0.4706, 0.3851, 0.7903], ["O", 0.0292, 0.8311, 0.714], ["O", 0.7749, 0.1201, 0.5948], ["O", 0.5539, 0.9031, 0.5341], ["O", 0.7014, 0.9532, 0.9506], ["Sc", 0.3777, 0.8367, 0.5277], ["O", 0.0519, 0.3748, 0.784], ["O", 0.6956, 0.5377, 0.9594], ["Si", 0.1338, 0.0159, 0.7842], ["Sc", 0.2625, 0.1526, 0.5409], ["O", 0.8574, 0.905, 0.8844], ["O", 0.1934, 0.1365, 0.8011], ["O", 0.2078, 0.025, 0.9514], ["O", 0.633, 0.8292, 0.8879], ["O", 0.8067, 0.6943, 0.6846], ["Sc", 0.8953, 0.85, 0.6719], ["O", 0.5225, 0.7565, 0.8215], ["O", 0.0306, 0.9874, 0.6522], ["O", 0.5137, 0.6332, 0.8893], ["O", 0.8936, 0.8483, 0.9761], ["O", 0.8181, 0.3446, 0.7925], ["O", 0.0433, 0.0063, 0.478], ["O", 0.3711, 0.868, 0.9811], ["Si", 0.8527, 0.9776, 0.7717], ["Sc", 0.8047, 0.6722, 0.7929], ["Sc", 0.0694, 0.9234, 0.529], ["O", 0.8646, 0.865, 0.4514], ["Si", 0.5983, 0.7171, 0.861], ["O", 0.8609, 0.1475, 0.8646], ["O", 0.185, 0.582, 0.5642], ["Sc", 0.0991, 0.6203, 0.62], ["O", 0.9044, 0.538, 0.8186], ["Si", 0.6991, 0.0368, 0.6256], ["O", 0.0609, 0.6455, 0.9753], ["O", 0.5437, 0.0378, 0.4682], ["Si", 0.9208, 0.3609, 0.6097], ["O", 0.6243, 0.1813, 0.8781], ["O", 0.9808, 0.4887, 0.621], ["O", 0.6896, 0.2731, 0.72], ["O", 0.9695, 0.7541, 0.6178], ["O", 0.7576, 0.2749, 0.4944], ["Sc", 0.3647, 0.519, 0.8731], ["O", 0.3969, 0.964, 0.7881], ["O", 0.0946, 0.6524, 0.7634], ["O", 0.6684, 0.623, 0.7609], ["O", 0.5677, 0.9834, 0.6158], ["O", 0.6594, 0.1199, 0.665], ["Sc", 0.3538, 0.8454, 0.8314], ["O", 0.5229, 0.718, 0.9606], ["Sc", 0.1769, 0.6449, 0.8172], ["O", 0.1776, 0.7999, 0.9277], ["O", 0.3681, 0.2233, 0.5817], ["O", 0.4997, 0.4591, 0.7485], ["O", 0.876, 0.4955, 0.7409], ["Sc", 0.4706, 0.0795, 0.6608], ["O", 0.3264, 0.919, 0.8889], ["Si", 0.6097, 0.3077, 0.903], ["O", 0.0516, 0.6153, 0.6838], ["O", 0.2727, 0.6448, 0.6345], ["O", 0.9274, 0.9357, 0.5684], ["Sc", 0.3856, 0.7704, 0.6496], ["O", 0.2162, 0.4084, 0.9346], ["O", 0.22, 0.4798, 0.8394], ["Sc", 0.1593, 0.9362, 0.6857], ["O", 0.6678, 0.7286, 0.4755], ["O", 0.052, 0.7183, 0.8547], ["Sc", 0.8363, 0.5189, 0.8793], ["Sc", 0.7459, 0.0449, 0.8988], ["O", 0.8716, 0.3922, 0.4444], ["O", 0.324, 0.7282, 0.7831], ["O", 0.1087, 0.2741, 0.8756], ["Sc", 0.0547, 0.6551, 0.9155], ["O", 0.6784, 0.49, 0.6879], ["O", 0.4905, 0.0896, 0.7237], ["Si", 0.0946, 0.3651, 0.9141], ["Si", 0.1988, 0.9342, 0.9123], ["Sc", 0.5297, 0.5427, 0.944], ["O", 0.4984, 0.3984, 0.8988], ["O", 0.7177, 0.6444, 0.8472], ["Sc", 0.4867, 0.6354, 0.7745], ["O", 0.1264, 0.061, 0.5635], ["O", 0.2303, 0.7664, 0.7041], ["O", 0.3934, 0.788, 0.5874], ["O", 0.2083, 0.0096, 0.7402], ["Si", 0.9256, 0.4352, 0.7833], ["Sc", 0.6351, 0.6618, 0.6912], ["O", 0.577, 0.1432, 0.5373], ["O", 0.6059, 0.2663, 0.9518], ["Sc", 0.7764, 0.7989, 0.9237]]}, "definitions": "The barrier for holes is the channel's valence edge less the insulator's, and that for electrons is the insulator's conduction edge less the channel's. By our own rule, the glass's valence edge passes over one filled level for every 20 anions, which in oxides usually puts it 0.2 to 0.7 eV under the highest, and with nitrogen can put it further. Its conduction edge passes over up to as many empty levels that are spread over fewer than ten atoms.", "run_times": ["r²SCAN and HSE06 on the channel's crystal in our DFT code (8 atoms): 44 s on 16 vCPUs (Intel Xeon).", "melt, quench and vibrations of the glass with PET-MAD, 6 runs (106 atoms): 912 to 1,011 s each on 4 vCPUs (Intel Xeon).", "r²SCAN relaxation of the glass in our DFT code, 6 runs (106 atoms): 208 to 504 s each on 16 vCPUs (AMD EPYC, Intel Xeon).", "levels of the glass in our DFT code, once with HSE06 and twice with dielectric-dependent PBE0, 6 runs (106 atoms): 251 to 939 s each on 16 vCPUs (AMD EPYC, Intel Xeon).", "melt and quench of the insulator on the channel with PET-MAD, 10 runs (239 atoms): 622 to 2,443 s each on 16 vCPUs (AMD EPYC, Intel Xeon).", "r²SCAN relaxation of the stack in our DFT code, 10 runs (239 atoms): 214 to 641 s each on 16 vCPUs (AMD EPYC, Intel Xeon)."]}